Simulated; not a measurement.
{"formula": "YBi2O4Cl", "space_group": "P4/mmm", "property": "Seebeck coefficient against doping and temperature", "of": {"carriers": "holes"}, "method": {"name": "Boltzmann equation at a constant relaxation time, on HSE06's bands with spin–orbit coupling, as our own script fitted them to its levels and r²SCAN's", "program": "The DFT code and BoltzTraP2 26.3.1", "known_error": "In our only tests with gaps over 1 eV in r²SCAN, on three oxides and TiCoSb, whose gaps reach 2.2 eV, it fell short of all 14 measured coefficients, typically by a third. Our checks add no k-points between the lines that a note describes, so a value can occasionally be off by several times what they show, above all where many bands cross near an edge, as in a supercell."}, "notes": ["Each mass is that of one parabolic band with as many holes and the same conductivity or Seebeck coefficient.", "The values without an axis are for grains of all orientations side by side.", "While one sign of carrier conducts, the coefficient depends on how the relaxation time changes with energy, and not on its length. The second set of values has scattering in proportion to the density of states, which in doped crystals missed measurements by more, nearly always falling short, and sometimes had the wrong sign.", "Doping only moves the Fermi level in the static crystal's bands, which is crude at 10²¹ per cm³. Phonon drag and polarons are left out, and whether the crystal can be so doped or so heated isn't calculated.", "The remaining notes are on the crystal's structure and ground state.", "The gap in r²SCAN is typically 20 to 30% too narrow, by our tests.", "With spin–orbit coupling a gap in r²SCAN is usually too narrow, so it needn't be nearer the real one than the gap without."], "caution": "Some of these results are doubtful; see the notes after them.", "values": {"net_doping_per_cm3": [1e+18, 1e+19, 1e+20, 1e+21], "seebeck_coefficient_microvolt_per_K": {"300 K": [559, 362, 176, 58], "600 K": [658, 460, 268, 115], "900 K": [723, 525, 330, 156]}, "seebeck_coefficient_with_scattering_by_density_of_states_microvolt_per_K": {"300 K": [510, 314, 132, 4], "600 K": [594, 396, 203, 39], "900 K": [650, 452, 256, 85]}, "seebeck_coefficient_by_axis_microvolt_per_K": {"a": {"300 K": [557, 360, 175, 58], "600 K": [657, 460, 267, 117], "900 K": [724, 526, 331, 160]}, "c": {"300 K": [564, 366, 180, 58], "600 K": [660, 462, 269, 110], "900 K": [719, 521, 325, 147]}}, "conductivity_over_relaxation_time_1e18_per_ohm_m_s": {"300 K": [0.03, 0.3, 2.9, 24], "600 K": [0.027, 0.27, 2.6, 22], "900 K": [0.023, 0.23, 2.2, 19]}, "conductivity_over_relaxation_time_by_axis_1e18_per_ohm_m_s": {"a": {"300 K": [0.033, 0.33, 3.2, 26], "600 K": [0.029, 0.29, 2.8, 23], "900 K": [0.025, 0.24, 2.4, 21]}, "c": {"300 K": [0.024, 0.24, 2.4, 21], "600 K": [0.022, 0.22, 2.2, 18], "900 K": [0.019, 0.19, 1.8, 15]}}, "fermi_level_below_the_valence_band_top_eV": {"300 K": [-0.1, -0.04, 0.03, 0.19], "600 K": [-0.27, -0.15, -0.02, 0.16], "900 K": [-0.46, -0.28, -0.1, 0.12]}, "conductivity_mass_in_electron_masses": {"300 K": [0.94, 0.94, 0.96, 1.2], "600 K": [1.1, 1.1, 1.1, 1.3], "900 K": [1.2, 1.3, 1.3, 1.5]}, "seebeck_mass_in_electron_masses": {"300 K": [1.7, 1.7, 1.7, 2.0], "600 K": [1.8, 1.8, 1.8, 2.1], "900 K": [2.0, 2.0, 2.0, 2.2]}, "highest_power_factor_over_relaxation_time_1e10_W_per_m_K2_s": {"300 K": 9.6, "600 K": 28, "900 K": 46}, "doping_at_that_power_factor_per_cm3": {"300 K": 2e+20, "600 K": 1e+21, "900 K": 1e+21}, "seebeck_coefficient_at_that_power_factor_microvolt_per_K": {"300 K": 136, "600 K": 117, "900 K": 156}, "gap_of_these_bands_eV": 2.2}, "structure": {"cell": {"a": 3.86, "c": 8.981}, "sites": [["Y", "1a", 0, 0, 0], ["Bi", "2h", 0.5, 0.5, 0.2773], ["O", "4i", 0, 0.5, 0.1538], ["Cl", "1b", 0, 0, 0.5]], "relaxed_in": "r²SCAN", "starting_structure": "a measured one from the Crystallography Open Database"}, "ground_state": {"method": "r²SCAN", "program": "dft", "energy_above_hull_meV_per_atom": 0, "magnetic_order": "none"}, "notes_on_the_results": {"notes": ["The bands are r²SCAN's, corrected by a fit to HSE06's own levels at 42 k-points. Near the edges the fit misses a point that is left out of it by about 4 meV, on average.", "The bands have a gap of 2.20 eV, against a gap of 1.68 eV in r²SCAN with spin–orbit coupling.", "Within 0.3 eV of their top, the valence bands have maxima at R (2 valleys) and at a point near k = (0.21, 0, 0) (4 valleys, 0.25 eV lower). Here k is in the reciprocal axes of the conventional cell. Valleys with a barrier of under 15 meV between them count as one. Where two bands cross, the interpolation can make the crossing look like a valley.", "The sums count the calculated bands' states within 1.2 eV of the band edges, with BoltzTraP2's limit on the Fermi function's argument (fd._FD_XMAX) set to 60. For the second set, our script finds the mean squared velocity at each energy in bins of 0.005 meV, on up to eight randomly shifted k-meshes.", "BoltzTraP2 interpolated the bands from 444 k-points that symmetry leaves distinct, and misses further points near the edges by about 1 meV. The crystal's lattice planes lie up to 9.0 Å apart, so each k-point near a band edge was put on a line of 12 across the zone, at right angles to those planes. As a check, the sums were repeated with lines of half as many, and with a Fourier series that is smoother from one line to the next, each time with other random shifts. That changes the given tables of Seebeck coefficients and conductivities by 2% or less, with a coefficient's size taken as at least 86 μV/K and at most 500.", "The highest power factor is sought among the dopings of 10¹⁷ to 10²¹ per cm³ that give the coefficient the carriers' own sign, and leave the Fermi level within 0.5 eV of the gap. At 900 K it is still rising at one of those limits."]}, "run_times": {"this_property": ["r²SCAN+SOC single point with band energies, 3 runs (8 atoms, 72 k-points): from 9 s (bands at 40 k-points) to 15 s (bands at 141 k-points) on 16 vCPUs (AMD EPYC), summing to 33 s.", "r²SCAN+SOC single point with band energies, 3 runs (8 atoms, 72 k-points): from 11 s (bands at 4 k-points) to 15 s (bands at 12 k-points) on 4 vCPUs (AMD EPYC), summing to 39 s.", "Gaussian-process model of a hybrid's correction to the bands, 3 runs: 1 to 2 s each on 4 vCPUs (AMD EPYC), summing to 4 s.", "HSE06+SOC single point with band energies, 2 runs (8 atoms, 75 k-points, light settings): 32 s (bands at 12 k-points) and 38 s (bands at 18 k-points) on 16 vCPUs (AMD EPYC).", "r²SCAN+SOC single point with band energies, 2 runs (8 atoms, 72 k-points): 28 s (bands at 132 k-points) and 31 s (bands at 131 k-points) on 16 vCPUs (Intel Xeon).", "BoltzTraP2, band interpolation and Boltzmann transport, 3 runs (8 atoms, 5 bands): from 6 s (306 irreducible k-points) to 8 s (444 irreducible k-points) on 4 vCPUs (AMD EPYC), summing to 22 s.", "BoltzTraP2, band interpolation and search for valleys (8 atoms, 5 bands, 187 irreducible k-points): 2 s on 4 vCPUs (AMD EPYC).", "Together these used 48 vCPU-minutes."]}}